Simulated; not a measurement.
{"formula": "LuAu3", "space_group": "Pmmn", "property": "Mössbauer parameters", "of": {"nucleus": "197Au"}, "method": {"name": "r²SCAN", "program": "dft", "known_error": "Those of linear gold(I) were 11 to 38% too small, and those of square-planar gold(III) up to 1.9 mm/s off, most of all where the measured one is near zero."}, "notes": ["Spin–orbit coupling is left out, which can move the gradients at and beside Lu and Au. In our tests it moved some heavy elements' by next to nothing, and Bi's in Bi₂Se₃ by over half.", "The line was fitted to shifts from −1.47 to +2.45 mm/s, so one outside that range may be further off."], "caution": "The crystal's structure or ground state is in some doubt; see the notes after the results.", "values": {"sites": {"Au1": {"isomer_shift_mm_per_s": null, "quadrupole_splitting_mm_per_s": -1.31, "Vzz_1e21_V_per_m2": -11.9, "asymmetry": 0.47, "Vzz_axis": "along c"}, "Au2": {"isomer_shift_mm_per_s": null, "quadrupole_splitting_mm_per_s": 0.29, "Vzz_1e21_V_per_m2": 2.5, "asymmetry": 0.75, "Vzz_axis": "at 39° to its shortest bond (to Au)"}}}, "structure": {"origin_choice": 2, "cell": {"a": 4.955, "b": 6.046, "c": 5.081}, "sites": [["Lu", "2a", 0.25, 0.25, 0.1554], ["Au", "2b", 0.25, 0.75, 0.1626], ["Au", "4e", 0.25, 0.505, 0.6612]], "relaxed_in": "r²SCAN", "starting_structure": "a calculated one from the Materials Project"}, "ground_state": {"method": "r²SCAN", "program": "dft", "energy_above_hull_meV_per_atom": 0, "magnetic_order": "none"}, "notes_on_the_results": {"notes": ["The parameters are for atoms at rest. Velocities are for the γ ray of 77.3 keV. The splitting has the sign of eQVzz, for the ground level's tabulated quadrupole moment Q of +547 mb (Stone, IAEA, INDC(NDS)-0833, 2021). A site's number counts its element's sites in the structure's order.", "At Au1 the isomer shift comes out as +3.11 mm/s.", "At Au2 the isomer shift comes out as +3.29 mm/s.", "By Löwdin's projections in the DFT code, Au1's d orbitals hold 9.65 electrons, and dxy + dx²−y² − (dxz + dyz)/2 − dz² is −0.01, with z along the axis of Vzz; Au2's d orbitals hold 9.66 electrons, and dxy + dx²−y² − (dxz + dyz)/2 − dz² is −0.01, with z along the axis of Vzz. These counts move charge from anions to cations, so they compare only between sites with like neighbours, and to about 0.03 electron. A positive imbalance makes Vzz more positive, but uneven p orbitals, which aren't counted, often outweigh it.", "The isomer shift is against a source in Pt, from the density at the nucleus by a straight line that is fitted to the measured shifts of 12 sites. It misses those by nearly a fifth of their range, so the shift isn't given as a value.", "The remaining notes are on the crystal's structure and ground state.", "Learned potentials relaxed some other structures of this formula and put them higher, and DFT didn't calculate them, so one may still be lower."]}, "run_times": {"this_property": ["r²SCAN single point with electric field gradients (8 atoms, 2,592 k-points): 4.2 min on 4 vCPUs (Intel Xeon).", "r²SCAN single point with electric field gradients on a coarser k-mesh as a check (8 atoms, 1,260 k-points): 51 s on 4 vCPUs (Intel Xeon).", "r²SCAN single point (8 atoms, 588 k-points): 38 s on 4 vCPUs (AMD EPYC).", "Together these used 23 vCPU-minutes."]}}